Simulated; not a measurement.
{"formula": "YNi4Pd8", "space_group": "I4/mmm", "property": "Bader charges", "method": {"name": "r²SCAN, with Bader's analysis of the density", "program": "our DFT code", "known_error": "In our tests on over 100 crystals, our DFT code's and VASP's mean charges of an element differed by 0.01 e in the median, and by about 0.3 e at most, in perchlorates, where our DFT code's match a calculation with all the electrons."}, "notes": ["Sites are numbered by element in the order of the structure's list, and are given only where an element's atoms differ by 0.05 e or more.", "A Bader charge is not an oxidation state: in a salt it's usually smaller, and in an alloy it also counts how the atoms share the space.", "Our own script averages the atoms' charges, and gives any maximum of the density on a bond between two like atoms of a non-metal or metalloid to those atoms.", "Electrons between the atoms, as in an electride, count as an atom's unless the density has a maximum there.", "The remaining notes are on the crystal's structure and ground state.", "r²SCAN can give a metal moments that are too large, or that the real one lacks, and can choose the wrong order."], "structure": {"cell": {"a": 8.753, "c": 4.975}, "sites": [["Y", "2a", 0, 0, 0], ["Ni", "8f", 0.25, 0.25, 0.25], ["Pd", "8i", 0.3452, 0, 0], ["Pd", "8j", 0.2815, 0.5, 0]], "relaxed_in": "r²SCAN", "starting_structure": "a calculated one from the Alexandria database"}, "values": {"mean_charges_e": {"Y": 1.88, "Ni": 0.18, "Pd": -0.32}, "charges_of_unlike_sites_e": {"Pd1": -0.27, "Pd2": -0.38}, "mean_basin_volumes_Å3": {"Y": 14.4, "Ni": 11.2, "Pd": 16.4}}, "ground_state": {"method": "r²SCAN", "program": "our DFT code", "energy_above_hull_meV_per_atom": 29, "magnetic_order": "ferromagnetic"}, "run_times": {"this_property": ["Our DFT code, r²SCAN single point with Bader charges (13 atoms, 500 k-points, spin-polarised): 51 s on 16 vCPUs (AMD EPYC)."]}}